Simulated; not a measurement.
{"film": "amorphous In–Ga–Zn oxide (In:Ga:Zn = 2:3:1)", "defect": "none", "method": "Plane-wave PAW DFT in VASP 6.6.1, with the potentials In_d, Ga_d_GW, Zn, O and H, at 450 eV, in a periodic amorphous cell of about 72 metal atoms, made self-consistent at the one k-point (¼, ¼, ¼). Each run begins with a rough one in PBEsol, which in a charged cell gives a BRMIX warning, as it starts from neutral atoms. Every run is a single point at a structure that r²SCAN relaxed in our DFT code, in a cell that a learned potential had quenched. r²SCAN and LAK are meta-GGAs, and HSE06 is a screened hybrid. A quadrupole coupling, as NMR sees it, is C_Q = eQV_zz/h, where V_zz is the largest principal value in size of the electric field gradient at the nucleus, with the atoms at rest and no spin. η is that tensor's asymmetry, from 0 to 1, and near 1 the sign of C_Q means little. Q is 2.85783 for ²H, −25.58 for ¹⁷O, 772 for ¹¹⁵In, 107 for ⁷¹Ga and 122 for ⁶⁷Zn, in mb (Pyykkö, Mol. Phys. 116, 1328, 2018), the last good to 8%. The cores are frozen, so their polarisation is left out. Semicore r²SCAN frees the s and p shells under the metals' d shells, with their _sv_GW potentials at 520 eV. In, Ga and Zn count as bonded to O within 2.65, 2.35 and 2.5 Å, and to H within 2.45, 2.2 and 2.25, and H to O within 1.3.", "film's_making": "The film is modelled by 8 cubic, periodic and stoichiometric cells of 174 atoms, with no surface and no hydrogen of their own. A learned potential cooled each from a melt, at 10 K/ps from 1,900 to 700 K, at no pressure. r²SCAN relaxed the cells to zero pressure, though a cube keeps a shear stress of about 1 GPa, and aged them: it put a vacancy (neutral, and +2) or a proton at each O, or a hydride beside each metal atom, relaxed, undid that and relaxed again, and kept any form that was over 0.04 eV lower with no O–O or metal–metal bond. A wider search can still find lower ones. A sputtered or ALD film isn't made so, and its structure may differ.", "known_errors": "Against PySCF's r²SCAN with all electrons in 11 small molecules, the gradients at In, Ga and Zn were on average 10 to 12% too small with the usual potentials, and 2 to 4% with semicore ones, which free the next s and p shells. With either they were about 4% too small at O, and 3% too large at H. In four cells of amorphous InGaZnO₄, semicore potentials raised In's by 10%, Ga's by 9% and Zn's by 4%. No value here is corrected for that. In five defects' cells with the usual potentials, a cutoff of 600 eV or four k-points moved an element's in r²SCAN by under 1% on average. No larger cell was tried, and no second code has repeated a film.", "lab_check": "Against seven measured couplings of Zn, Ga and O in crystalline oxides and hydroxides, r²SCAN's median miss was 20%, which misses our bar of 15%, LAK's 20% and HSE06's 18%. r²SCAN's were 20 to 26% too small at three Ga, 43% at the one Zn, and up to 17% too large at three O. With semicore potentials, which we tried afterwards, its median miss was 18%. We found none at In or H, or in a film.", "series": "Quadrupole couplings: perfect cells of amorphous In–Ga–Zn oxide (In:Ga:Zn = 2:3:1)", "cell": {"name": "cell 2", "atoms": "In24 Ga36 Zn12 O102", "side_Å": 12.98, "film's_density_g/cm³": 5.81}, "¹¹⁵In": {"columns": "the atom (and its neighbours), its shortest and longest bonds in Å, C_Q in MHz in r²SCAN, LAK, HSE06 and semicore r²SCAN, and η in r²SCAN", "rows": ["0 (5 O) 2.11 2.21 -105 -104 -110 -121 0.29", "1 (6 O) 2.07 2.48 225 223 236 254 0.98", "2 (5 O) 2.05 2.28 -205 -203 -217 -227 0.66", "3 (6 O) 2.06 2.31 201 200 212 -216 0.94", "4 (4 O) 2.05 2.07 -191 -188 -201 -217 0.70", "5 (5 O) 2.05 2.22 226 224 237 254 0.47", "6 (6 O) 2.09 2.37 301 298 317 321 0.75", "7 (6 O) 2.05 2.27 219 218 230 231 0.48", "8 (6 O) 2.10 2.45 -216 -215 -226 -227 0.69", "9 (6 O) 2.09 2.36 127 126 135 148 0.80", "10 (6 O) 2.08 2.28 190 188 198 208 0.32", "11 (5 O) 2.04 2.30 -249 -248 -263 -261 0.35", "12 (6 O) 2.03 2.62 -261 -260 -274 -281 0.78", "13 (6 O) 2.09 2.25 202 200 213 212 0.84", "14 (6 O) 2.09 2.26 -52 -51 -52 -53 0.58", "15 (5 O) 2.04 2.33 -216 -215 -229 -240 0.24", "16 (5 O) 2.07 2.28 235 232 248 253 0.51", "17 (6 O) 2.12 2.26 121 120 127 124 0.80", "18 (6 O) 2.09 2.41 -249 -247 -264 -277 0.37", "19 (5 O) 2.04 2.25 156 154 164 157 0.59", "20 (5 O) 2.11 2.21 -124 -121 -131 -140 0.67", "21 (6 O) 2.08 2.37 197 195 203 204 0.78", "22 (6 O) 2.12 2.22 120 119 128 132 0.20", "23 (5 O) 2.13 2.19 198 194 213 229 0.42"], "mean_size_of_C_Q_MHz": {"all": {"r²SCAN": 191, "LAK": 189, "HSE06": 201, "semicore r²SCAN": 208}, "the 9 with 5 O": {"r²SCAN": 190, "LAK": 188, "HSE06": 201, "semicore r²SCAN": 209}, "the 14 with 6 O": {"r²SCAN": 191, "LAK": 190, "HSE06": 201, "semicore r²SCAN": 206}}}, "⁷¹Ga": {"columns": "the atom (and its neighbours), its shortest and longest bonds in Å, C_Q in MHz in r²SCAN, LAK, HSE06 and semicore r²SCAN, and η in r²SCAN", "rows": ["24 (4 O) 1.83 1.85 -7.4 -7.3 -7.6 -8.1 0.73", "25 (6 O) 1.90 2.12 10.3 10.5 10.6 10.7 0.78", "26 (5 O) 1.85 2.15 -20.0 -20.2 -20.8 -21.2 0.30", "27 (4 O) 1.83 1.96 28.2 28.4 29.1 30.2 0.36", "28 (4 O) 1.83 1.93 -24.6 -24.8 -25.6 -26.6 0.49", "29 (4 O) 1.81 1.90 19.5 19.4 19.9 21.4 0.25", "30 (5 O) 1.86 2.04 15.3 15.4 15.8 16.8 0.38", "31 (4 O) 1.83 1.87 8.0 8.1 8.1 8.9 0.64", "32 (4 O) 1.82 1.88 15.6 15.5 16.2 17.0 0.40", "33 (4 O) 1.80 1.89 -15.2 -15.2 -16.0 -16.7 0.55", "34 (4 O) 1.79 1.88 -22.8 -23.0 -23.5 -24.2 0.65", "35 (5 O) 1.85 1.97 8.7 8.7 9.1 9.8 0.94", "36 (4 O) 1.80 1.93 23.3 23.7 24.3 25.1 0.66", "37 (4 O) 1.81 1.87 13.3 13.3 13.8 14.8 0.47", "38 (4 O) 1.84 1.87 -10.7 -10.7 -11.2 11.8 0.96", "39 (4 O) 1.80 1.88 -15.5 -15.5 -16.0 -17.2 0.63", "40 (4 O) 1.83 1.90 10.7 10.9 11.3 11.4 0.69", "41 (5 O) 1.85 2.19 7.9 8.0 8.2 8.2 0.35", "42 (4 O) 1.84 1.95 21.2 21.1 22.0 23.1 0.94", "43 (4 O) 1.79 1.88 -23.1 -23.2 -24.3 -25.2 0.30", "44 (5 O) 1.87 2.05 -19.7 -19.9 -20.4 -21.0 0.51", "45 (5 O) 1.84 2.10 -22.7 -22.9 -23.7 -24.4 0.61", "46 (4 O) 1.82 1.94 -26.3 -26.3 -27.6 -28.8 0.59", "47 (5 O) 1.85 2.02 -17.5 -17.6 -18.2 -19.5 0.90", "48 (5 O) 1.89 2.03 13.2 13.3 13.6 14.9 0.97", "49 (5 O) 1.84 2.08 -15.9 -16.1 -16.6 -16.7 0.59", "50 (4 O) 1.84 1.88 13.2 13.1 13.6 14.1 0.59", "51 (4 O) 1.81 1.90 15.7 15.6 16.2 16.8 0.31", "52 (4 O) 1.82 1.91 -18.6 -18.7 -19.3 -20.0 0.21", "53 (5 O) 1.90 2.02 16.0 16.0 16.4 17.1 0.41", "54 (5 O) 1.87 2.17 19.0 19.0 19.7 20.7 0.31", "55 (4 O) 1.84 1.85 11.0 10.9 11.2 12.2 0.14", "56 (4 O) 1.79 1.90 22.1 22.1 22.9 25.2 0.88", "57 (4 O) 1.83 1.86 10.3 10.2 10.6 11.3 0.96", "58 (4 O) 1.77 1.86 14.1 14.2 14.7 14.8 0.94", "59 (5 O) 1.85 1.99 -6.7 -6.8 -6.9 -7.4 0.56"], "mean_size_of_C_Q_MHz": {"all": {"r²SCAN": 16.2, "LAK": 16.3, "HSE06": 16.8, "semicore r²SCAN": 17.6}, "the 23 with 4 O": {"r²SCAN": 17.0, "LAK": 17.0, "HSE06": 17.6, "semicore r²SCAN": 18.5}, "the 12 with 5 O": {"r²SCAN": 15.2, "LAK": 15.3, "HSE06": 15.8, "semicore r²SCAN": 16.5}}}, "⁶⁷Zn": {"columns": "the atom (and its neighbours), its shortest and longest bonds in Å, C_Q in MHz in r²SCAN, LAK, HSE06 and semicore r²SCAN, and η in r²SCAN", "rows": ["60 (4 O) 1.91 2.11 15.4 15.8 15.7 15.9 0.29", "61 (4 O) 1.84 2.00 -23.8 -24.0 -25.0 -23.8 0.46", "62 (4 O) 1.96 1.99 -19.4 -19.7 -20.2 -20.3 0.52", "63 (4 O) 1.97 2.05 -8.5 -8.6 -8.7 -9.3 0.42", "64 (4 O) 1.98 1.99 3.0 3.2 3.0 3.5 0.50", "65 (5 O) 1.95 2.29 -22.8 -23.2 -23.6 -23.3 0.54", "66 (4 O) 1.92 2.24 29.0 29.7 29.3 30.0 0.53", "67 (5 O) 1.99 2.22 27.2 27.9 27.4 28.2 0.43", "68 (5 O) 1.92 2.33 27.6 28.1 28.1 28.0 0.67", "69 (4 O) 1.86 2.08 -28.8 -29.2 -30.2 -30.3 0.66", "70 (4 O) 1.92 2.22 32.7 33.2 33.4 33.2 0.26", "71 (4 O) 1.93 2.05 22.4 23.1 22.9 23.2 0.35"], "mean_size_of_C_Q_MHz": {"all": {"r²SCAN": 21.7, "LAK": 22.1, "HSE06": 22.3, "semicore r²SCAN": 22.4}, "the 9 with 4 O": {"r²SCAN": 20.3, "LAK": 20.7, "HSE06": 21.0, "semicore r²SCAN": 21.0}, "the 3 with 5 O": {"r²SCAN": 25.8, "LAK": 26.4, "HSE06": 26.4, "semicore r²SCAN": 26.5}}}, "¹⁷O": {"columns": "the atom (and its neighbours), its shortest and longest bonds in Å, C_Q in MHz in r²SCAN, LAK, HSE06 and semicore r²SCAN, and η in r²SCAN", "rows": ["72 (In2Ga) 1.81 2.16 4.22 3.80 4.49 4.23 0.88", "73 (InGa2Zn) 1.87 2.09 2.05 1.92 2.19 2.05 0.71", "74 (Ga3) 1.84 1.95 6.08 5.71 6.28 6.10 0.43", "75 (In2Ga) 1.87 2.21 3.96 3.70 4.16 3.95 0.26", "76 (InGaZn) 1.80 2.13 6.09 5.77 6.25 6.09 0.20", "77 (Ga3) 1.86 1.89 4.91 4.51 5.16 4.93 0.26", "78 (InGa2) 1.90 2.10 3.81 3.48 4.03 3.83 0.59", "79 (In2Ga) 1.83 2.11 5.56 5.17 5.78 5.56 0.29", "80 (InGaZn) 1.86 2.04 4.91 4.47 5.17 4.91 0.81", "81 (InGa2) 1.81 2.16 4.18 3.85 4.36 4.20 0.57", "82 (In4) 2.13 2.28 4.12 3.78 4.42 4.12 0.17", "83 (InGa2) 1.85 2.14 5.99 5.59 6.22 6.01 0.47", "84 (Ga3) 1.87 1.99 5.60 5.29 5.77 5.61 0.34", "85 (InGa2Zn) 1.84 2.25 3.01 2.87 3.08 3.00 0.46", "86 (In2Ga) 1.96 2.09 4.98 4.60 5.23 4.98 0.33", "87 (InGaZn) 1.85 2.07 6.51 6.10 6.71 6.50 0.42", "88 (Ga2Zn) 1.87 1.99 -2.61 -2.51 -2.71 -2.62 0.73", "89 (InGaZn) 1.87 2.08 5.15 4.71 5.39 5.17 0.32", "90 (In3Ga) 1.90 2.30 -2.31 -2.14 -2.42 -2.29 0.46", "91 (InGa2) 1.84 2.18 5.11 4.79 5.28 5.12 0.72", "92 (InGa2) 1.82 2.18 5.09 4.72 5.33 5.11 0.37", "93 (InGa2) 1.85 2.09 5.04 4.70 5.24 5.04 0.27", "94 (Ga2Zn2) 1.90 2.15 -2.34 -2.28 -2.39 -2.33 0.39", "95 (Ga2Zn) 1.83 1.98 5.16 4.91 5.30 5.17 0.52", "96 (InGa2) 1.81 2.09 6.44 6.07 6.61 6.45 0.27", "97 (InGa2) 1.79 2.14 5.55 5.17 5.78 5.57 0.05", "98 (InGa2) 1.82 2.10 4.96 4.68 5.12 4.97 0.81", "99 (Ga2Zn) 1.84 1.87 5.57 5.17 5.78 5.59 0.45", "100 (In2Ga2) 1.91 2.36 3.30 3.16 3.36 3.28 0.64", "101 (InGa) 1.79 2.06 -5.71 -5.37 -5.92 -5.71 0.92", "102 (InGaZn) 1.83 2.12 4.72 4.49 4.82 4.73 0.49", "103 (In3Ga) 1.94 2.33 -2.11 -1.94 -2.24 -2.12 0.91", "104 (In2Ga2) 1.90 2.37 -2.88 -2.74 -2.95 -2.90 0.85", "105 (Ga2Zn) 1.89 1.97 -4.52 -4.30 -4.69 -4.54 0.98", "106 (In2GaZn) 1.98 2.27 2.12 1.99 2.23 2.12 0.60", "107 (In2GaZn) 1.86 2.25 3.17 2.93 3.38 3.18 0.43", "108 (InGaZn2) 1.88 2.33 2.48 2.30 2.60 2.48 0.78", "109 (GaZn3) 1.83 2.19 -2.51 -2.36 -2.63 -2.53 0.94", "110 (InZn3) 1.97 2.34 -3.01 -2.85 -3.17 -3.00 0.43", "111 (Ga2Zn) 1.83 2.24 4.96 4.61 5.18 4.98 0.71", "112 (Ga3) 1.83 1.87 6.42 5.98 6.61 6.44 0.36", "113 (In4) 2.12 2.45 2.92 2.73 3.04 2.92 0.75", "114 (Ga2Zn) 1.82 2.00 6.43 6.04 6.62 6.44 0.08", "115 (In2Zn) 1.86 2.14 3.57 3.38 3.69 3.56 0.65", "116 (InGa2) 1.86 2.15 5.16 4.72 5.46 5.17 0.29", "117 (InGa2) 1.84 2.21 4.70 4.47 4.76 4.71 0.71", "118 (Ga3) 1.80 1.94 5.15 4.79 5.35 5.17 0.65", "119 (In2Ga) 1.84 2.10 4.89 4.50 5.17 4.90 0.45", "120 (Ga3) 1.85 1.93 4.77 4.47 4.92 4.78 0.68", "121 (InGa2) 1.84 2.41 4.11 3.96 4.23 4.13 0.78", "122 (In2Ga) 1.82 2.26 -4.27 -4.02 -4.46 -4.27 0.58", "123 (InGa2) 1.84 2.22 5.57 5.17 5.83 5.58 0.89", "124 (InGaZn2) 1.90 2.15 2.88 2.77 2.97 2.88 0.75", "125 (InGaZn2) 1.88 2.20 -3.64 -3.42 -3.88 -3.65 0.62", "126 (In3) 2.03 2.12 4.99 4.45 5.36 4.98 0.59", "127 (InGa2Zn) 1.85 2.29 -2.41 -2.32 -2.46 -2.41 0.63", "128 (InGaZn) 1.80 2.14 4.82 4.53 4.99 4.82 0.80", "129 (In2GaZn) 1.88 2.28 -3.02 -2.85 -3.07 -3.01 0.37", "130 (InGa3) 1.94 2.20 2.14 2.09 2.15 2.16 0.10", "131 (Ga2Zn) 1.84 1.98 5.97 5.63 6.17 5.99 0.30", "132 (InGaZn) 1.89 2.08 5.45 5.04 5.66 5.44 0.36", "133 (InGa2) 1.79 2.11 -4.63 -4.33 -4.80 -4.63 0.92", "134 (In2Ga2) 1.85 2.28 2.31 2.22 2.34 -2.31 0.99", "135 (In3Ga) 1.93 2.41 1.37 1.31 1.43 1.36 0.45", "136 (Ga2Zn) 1.84 1.92 5.08 4.75 5.27 5.09 0.84", "137 (InGa2) 1.85 2.14 3.46 3.28 3.62 3.46 0.74", "138 (InGa2) 1.86 2.21 4.89 4.41 5.17 4.91 0.27", "139 (In2GaZn) 2.00 2.32 -2.93 -2.82 -3.07 -2.95 0.24", "140 (In2Ga2) 1.97 2.22 -2.28 -2.17 -2.36 -2.27 0.90", "141 (Ga2Zn) 1.81 1.95 4.20 3.87 4.36 4.21 0.45", "142 (InGa2) 1.82 2.14 3.29 3.07 3.47 3.29 0.46", "143 (InGaZn2) 1.90 2.22 1.71 1.62 1.81 1.72 0.65", "144 (In3) 2.05 2.13 -4.09 -3.87 -4.24 -4.06 0.81", "145 (InGa2) 1.83 2.24 5.77 5.39 5.99 5.78 0.35", "146 (Ga3) 1.83 1.96 5.23 4.89 5.46 5.25 0.30", "147 (In4) 2.10 2.31 -2.39 -2.22 -2.54 -2.36 0.94", "148 (InGa2) 1.84 2.16 6.34 5.95 6.53 6.36 0.46", "149 (In3Ga) 1.90 2.62 4.23 4.02 4.39 4.21 0.53", "150 (InGa2) 1.84 2.07 5.63 5.24 5.83 5.64 0.10", "151 (In2GaZn) 1.88 2.21 2.45 2.36 2.56 2.44 0.55", "152 (InGa2Zn) 1.82 2.29 -3.66 -3.45 -3.82 -3.67 0.76", "153 (In3) 2.05 2.16 5.85 5.44 6.14 5.84 0.02", "154 (In2GaZn) 1.96 2.48 3.66 3.50 3.75 3.64 0.86", "155 (InGa2) 1.82 2.25 6.28 5.84 6.50 6.30 0.07", "156 (InGaZn2) 1.96 2.21 -2.21 -2.11 -2.32 -2.21 0.42", "157 (In3Ga) 1.88 2.37 -2.49 -2.34 -2.58 -2.50 0.65", "158 (In2Ga) 1.87 2.14 -4.16 -3.97 -4.31 -4.16 0.89", "159 (Ga3) 1.88 2.02 5.16 4.86 5.35 5.17 0.30", "160 (In2Ga) 1.86 2.12 5.20 4.76 5.46 5.20 0.73", "161 (In2Ga2) 2.00 2.24 2.04 1.96 -2.09 2.04 0.92", "162 (InGa2) 1.88 2.05 6.57 6.20 6.74 6.58 0.18", "163 (In2GaZn) 1.97 2.22 -1.76 -1.70 -1.70 -1.75 0.54", "164 (InGaZn) 1.82 2.13 3.97 3.73 4.10 3.98 0.74", "165 (In3Zn) 1.98 2.22 1.44 1.31 1.51 1.42 0.28", "166 (InGa2) 1.84 2.18 5.24 4.88 5.45 5.26 0.64", "167 (InGa2Zn) 1.85 2.30 -2.45 -2.35 -2.53 -2.46 0.74", "168 (In2GaZn) 1.96 2.31 2.94 2.87 2.95 2.92 0.43", "169 (InGa2) 1.85 2.17 5.35 5.07 5.52 5.37 0.40", "170 (In2Ga) 1.77 2.09 4.17 3.83 4.42 4.17 0.49", "171 (In2GaZn) 1.95 2.26 2.52 2.35 2.71 2.52 0.02", "172 (Ga3) 1.89 1.95 4.77 4.45 4.98 4.79 0.34", "173 (InGa2) 1.88 2.17 4.84 4.56 5.06 4.85 0.39"], "mean_size_of_C_Q_MHz": {"all": {"r²SCAN": 4.17, "LAK": 3.9, "HSE06": 4.33, "semicore r²SCAN": 4.17}, "the 64 with 3 metals": {"r²SCAN": 5.03, "LAK": 4.7, "HSE06": 5.23, "semicore r²SCAN": 5.04}, "the 37 with 4 metals": {"r²SCAN": 2.63, "LAK": 2.49, "HSE06": 2.73, "semicore r²SCAN": 2.63}}}, "run_times": ["r²SCAN ground state, with core levels and field gradients, in VASP (174 atoms): 697 s on 16 vCPUs (AMD EPYC).", "LAK ground state, with core levels and field gradients, in VASP (174 atoms): 854 s on 16 vCPUs (Intel Xeon).", "HSE06 ground state, with core levels and field gradients, in VASP (174 atoms): 3,914 s on 16 vCPUs (AMD EPYC).", "semicore r²SCAN ground state, with core levels and field gradients, in VASP (174 atoms): 2,923 s on 16 vCPUs (AMD EPYC)."]}